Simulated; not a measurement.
{"formula": "Si(CN2)2", "space_group": "Pn-3m", "property": "point defect", "of": {"defect": "Al on Si's site"}, "method": {"name": "r²SCAN supercell at one k-point, searched from several starting structures in PBEsol, corrected for its size, and set against HSE06's band edges", "program": "VASP 6.6.1, with our DFT code for the band edges and the permittivity, and pydefect 0.10.1 for the correction", "known_error": "Twenty-four acceptors' levels were 0.26 eV from measured ones on average, and mostly too deep; formation energies were 0.5 eV off for Schottky and Frenkel pairs, nearly all in halides, and a like calculation of neutral oxygen vacancies was 0.8 eV off."}, "notes": ["Charges from +1 to −1 were calculated, in a supercell of 56 atoms whose images lie 11.5 Å apart. There, at one mean-value k-point, away from Γ, VASP relaxed six defect structures with PBEsol, and then, with r²SCAN, the best at each charge that the defect held. A relaxation stops, often at its first step in the second functional, once it is predicted to gain under 4 meV more in the first or 8 meV in the second, and that gain is counted. One that runs out of steps may have up to 50 meV left. The size correction (after Kumagai and Oba) uses a static permittivity of 4.5.", "Only the nearest neighbours are listed, so longer bonds may be left out.", "The remaining notes are on the crystal's structure and ground state.", "The gap in r²SCAN is typically 20 to 30% too narrow, by our tests."], "caution": "Some of these results are doubtful; see the notes after them.", "values": {"stable_charges": null, "transition_levels": null, "formation_energy_with_fermi_level_at_valence_band_top_eV": null, "formation_energy_with_fermi_level_in_mid_gap_eV": null}, "structure": {"origin_choice": 2, "cell": {"a": 6.641}, "sites": [["Si", "2a", 0.25, 0.25, 0.25], ["C", "4b", 0, 0, 0], ["N", "8e", 0.1043, 0.1043, 0.1043]], "relaxed_in": "r²SCAN", "starting_structure": "a calculated one from the Materials Project"}, "ground_state": {"method": "r²SCAN", "program": "our DFT code", "energy_above_hull_meV_per_atom": 222, "magnetic_order": "none"}, "notes_on_the_results": {"notes": ["The perfect crystal gains by a distortion that a defect or a carrier set off in another calculation, so it is probably unstable at 0 K, and these numbers are for the undistorted form.", "The band edges are HSE06's, by our DFT code, 5.6 eV apart. Aligned by the mean electrostatic potential, HSE06's valence-band top lies 0.55 eV below r²SCAN's, and its conduction-band bottom 0.19 eV above r²SCAN's, whose gap is 4.82 eV with the supercell's settings. Unless it is said below, a deep level stays put while those edges move, so its depth changes by that edge's shift.", "The defect's levels aren't settled, since at a charge of +1 the whole cell rearranged. Started from the same rearrangement, the perfect supercell gains nothing that matters in PBEsol, so the rearrangement is the defect's own, and reaches too far for this cell.", "The study goes on without counting those runs of the defect, so none of the numbers below is settled. That leaves no calculated state at a charge of +1, though one there may be stable. It may lie far lower, so any formation energy below may be far too high, and any charge beyond those that were calculated is a guess. As the Fermi level rises through the gap, the defect's charge goes from 0 to −1. (0/−1) lies 1.54 eV above the valence-band top and 4.03 eV below the conduction-band bottom: its hole traps itself on and around one N (one with 1 Al and 1 C neighbours). That comes from the closed shell's own orbital, counted from the band edge, which avoids the self-interaction that spreads such a carrier. This level moves with that edge, so HSE06's shift is no part of its depth. A missing state could only deepen the acceptor level.", "At a charge of −1, it has 4 N at 1.82 Å, where Si had 4 N at 1.68 Å. At a charge of 0 the defect has the trapped hole. 43% of its orbital is on one N, with 41% on another N nearby. The first N's bond to C, of 1.19 Å, hardly changes, and its bond to Al, of 1.82 Å, lengthens by 0.09 Å. Farther out, two N at 2.97 to 5.00 Å move most, by 0.10 to 0.13 Å.", "Formation energy, not settled: −0.74 eV with the Fermi level in mid-gap (0.51 eV at the valence-band top and −3.52 eV at the conduction-band bottom), with chemical potentials, counted from the elements at 0 K, of −3.26 eV for Al and −2.99 eV for Si, in equilibrium with elemental C, solid Si₃N₄ from the Materials Project and solid AlN from the Materials Project. By these energies the crystal can't form from N₂ at 1000 K and 1 bar (−1.03 eV for N), so, of the growths that its competing phases allow, the one that needs the least of that gas is taken, whether or not it is the best. Where the energy is below zero, the defect would form until it had moved the Fermi level. These energies put the crystal 216 meV per atom above its competing phases of other formulas, so it is taken as level with them, which narrows the chemical potentials' range or fixes them.", "At a charge of 0 the defect can capture an electron from the conduction-band bottom, which frees 4.03 eV. Its luminescence isn't settled, since its levels aren't, so these numbers are only for information. The atoms then move, by 1.3 amu^½ Å in mass-weighted distance, and give 0.80 eV to phonons, so the emission peaks at 3.24 eV. Of that relaxation, 0.34 eV is the correction for the cell's size, mostly for the ions' polarisation beyond it. The motion and its forces are only those within the cell. By the forces that set off that motion, the phonons' mean energy is 115 meV, and so the Huang–Rhys factor is 6.9. That makes the band 0.71 eV wide at half its height in the cold, and 0.72 eV at 300 K. The two states' parabolas cross 3.3 eV up, which is the classical barrier to capture without light. Any error in HSE06's gap passes into these energies.", "At a charge of +1 at least one starting structure didn't settle, or rearranged the whole cell, and is left out.", "These further numbers aren't settled. A state at a charge of +1 isn't counted, since the whole cell rearranged. If it is counted, then by r²SCAN's own states, at +1, 0 and −1, without the trapped one, the uncounted state at a charge of +1 misses being stable by 0.76 eV. A carrier in a wide orbital is counted from its band edge there, and moves with it from r²SCAN to HSE06. The energy of so spread a hole depends on the cell. At its one k-point, the perfect crystal's highest filled level lies 0.17 eV below the valence-band top."]}, "run_times": {"this_property": ["Our DFT code, r²SCAN single point (14 atoms, 32 k-points): 8 s on 4 vCPUs (Intel Xeon Platinum 8375C).", "Our DFT code, HSE06 single point with band energies (14 atoms, 3×3×3 k-mesh, bands at 5 k-points): 19 s on 16 vCPUs (AMD EPYC).", "Our DFT code, r²SCAN single point with band energies (14 atoms, 54 k-points, bands at 4 k-points): 4 s on 4 vCPUs (Intel Xeon 6975P-C).", "Our DFT code, r²SCAN DFPT Γ-point phonons, permittivity and Born charges with their ground state (14 atoms, 32 k-points, further k-points of its own for the field's response): 32 s on 4 vCPUs (Intel Xeon 6975P-C).", "pydefect, finite-size charge corrections, 14 runs: 2 to 3 s each on 4 vCPUs, summing to 33 s.", "Its runs, timed or not, include those on the perfect crystal, and any on an element, but not those behind its hull of competing phases."]}}